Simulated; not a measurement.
{"formula": "K2HgCdBr6", "space_group": "R3", "property": "spin–orbit splittings at the band edges", "method": {"name": "r²SCAN with spin–orbit coupling", "program": "dft", "known_error": "In our tests on 11 semiconductors with no atom heavier than tellurium, r²SCAN's split-off energies were typically 5% under the measured ones (in Carrier and Wei, arXiv:cond-mat/0403409), while its gaps are usually too narrow, and its spin splittings have had only one test against measurement (Sakano et al., arXiv:1205.3005)."}, "notes": ["The bands, and so the gap, were made self-consistent with spin–orbit coupling, with no atom moved.", "The remaining notes are on the crystal's structure and ground state.", "The gap of a halide in r²SCAN+rVV10 is typically 25 to 35% too narrow, by our tests."], "structure": {"cell": {"a": 7.725, "c": 18.312}, "sites": [["K", "3a", 0, 0, 0], ["K", "3a", 0, 0, 0.4982], ["Hg", "3a", 0, 0, 0.235], ["Cd", "3a", 0, 0, 0.7342], ["Br", "9b", 0.0839, 0.7474, 0.8112], ["Br", "9b", 0.0868, 0.3433, 0.3116]], "relaxed_in": "r²SCAN+rVV10", "starting_structure": "a calculated one from the Alexandria database"}, "values": {"r²SCAN_gap_without_the_coupling_eV": 1.29, "r²SCAN_gap_with_the_coupling_eV": 1.24, "valence_top_at": "Γ", "conduction_bottom_at": "Γ", "valence_spin_splitting_meV": 0, "valence_spin_splitting_coefficient_α_eV_Å": 0.09, "conduction_spin_splitting_meV": 0, "conduction_spin_splitting_coefficient_α_eV_Å": "under 0.05"}, "ground_state": {"method": "r²SCAN+rVV10", "program": "dft", "energy_above_hull_meV_per_atom": 52, "magnetic_order": "none"}, "notes_on_the_results": {"notes": ["Without the coupling, neither edge is a threefold level that lies clear of the other bands, so no split-off energy is given.", "Spins at the valence edge: the band's two branches lie within 1 meV of each other. Near Γ they part by 2αk, with a linear coefficient α of 0.09 eV Å along [0 0 1] and next to nothing across it. The spins keep mostly to one axis, along [0 0 1]. Their component along it makes up 100% of their squared length, with each direction of k weighted by its splitting squared. But the spin–orbit field that splits the branches keeps less to one axis than the spins do, since they follow it more fully along some axes than along others. The field's share, which is the largest α² over the sum of α² along α's three principal axes, is 95%, and counts as the overall share. Rashba's pattern makes up 0% of the spins' squared length, with the same weights.", "Spins at the conduction edge: the band's two branches lie within 1 meV of each other. Near Γ they have no splitting that is linear in k, or one with a coefficient under 0.05 eV Å. The fit gives about 0.042, which is too small to be resolved here."]}, "run_times": {"this_property": ["r²SCAN single point, 2 runs (10 atoms): 10 s (3×3×3 k-mesh) and 17 s (5×5×5 k-mesh) on 4 vCPUs (Intel Xeon).", "r²SCAN single point with band energies, 3 runs (10 atoms, 3×3×3 k-mesh): from 12 s (bands at 15 k-points) to 20 s (bands at 46 k-points) on 4 vCPUs (Intel Xeon), summing to 51 s.", "r²SCAN+SOC single point with band energies (10 atoms, 3×3×3 k-mesh, with a search for the band edges over many further k-points): 33 s on 16 vCPUs (Intel Xeon).", "Together these used 14 vCPU-minutes."]}}